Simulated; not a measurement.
{"formula": "LaCrO3", "space_group": "R-3c", "property": "shifts of the vibrations at Γ with pressure", "method": {"name": "harmonic modes at Γ, from force constants by displacements in r²SCAN+U, in cells with 2% less and more volume, with the shape and atoms relaxed, in the same magnetic order", "program": "The DFT code, with our own scripts for the modes and their slopes", "known_error": "We haven't tested a magnet's slopes against measurement, but in 14 insulators without moments, half of 62 measured slopes, all under 10 cm⁻¹ per GPa, were met within 0.4."}, "notes": ["A Grüneisen parameter is −d ln ν/d ln V, and a slope is that times the frequency over the bulk modulus, both at zero pressure and 0 K.", "Under 50 cm⁻¹ neither a Grüneisen parameter nor a slope counts as a value, since a small error in the forces can change them much.", "In our tests, two codes' Grüneisen parameters differed by up to 0.15 for lines above 170 cm⁻¹, and mostly by up to 0.4 for those from 90 to 150, and none under 90 was compared. For a line near 90 cm⁻¹ that pressure softens fast, they were −5.9 and −4.4.", "Polar modes are taken at their transverse frequencies.", "The remaining notes are on the crystal's structure and ground state.", "In our tests on oxides, the gap in r²SCAN with a U missed measured ones by 0.5 eV on average, and was about as often too wide as too narrow.", "r²SCAN+U can choose the wrong magnetic order, or give one to a crystal that really has none."], "caution": "Some of these results are doubtful; see the notes after them.", "values": {"highest_mode_slope_cm-1_per_GPa": 6.2, "highest_mode_gruneisen_parameter": 1.6, "least_gruneisen_parameter_of_modes_from_50_cm-1": -0.15, "modes": [{"frequency_cm-1": 45, "symmetry": "Eg", "allowed_in": "Raman", "gruneisen_parameter": null, "slope_cm-1_per_GPa": null, "kinetic_energy_and_motion": "O 81%, La 19%"}, {"frequency_cm-1": 116, "symmetry": "A2g", "allowed_in": "neither Raman nor infrared", "gruneisen_parameter": 3.7, "slope_cm-1_per_GPa": 2.2, "kinetic_energy_and_motion": "La 98%"}, {"frequency_cm-1": 125, "symmetry": "A2u", "allowed_in": "infrared", "gruneisen_parameter": 5.1, "slope_cm-1_per_GPa": 3.3, "kinetic_energy_and_motion": "La 41%, O 39%, Cr 20%"}, {"frequency_cm-1": 167, "symmetry": "Eu", "allowed_in": "infrared", "gruneisen_parameter": 2.1, "slope_cm-1_per_GPa": 1.9, "kinetic_energy_and_motion": "La 38%, O 36%, Cr 26%"}, {"frequency_cm-1": 168, "symmetry": "Eg", "allowed_in": "Raman", "gruneisen_parameter": 0.6, "slope_cm-1_per_GPa": 0.6, "kinetic_energy_and_motion": "La 81%, O 19%"}, {"frequency_cm-1": 272, "symmetry": "Eu", "allowed_in": "infrared", "gruneisen_parameter": 1.15, "slope_cm-1_per_GPa": 1.6, "kinetic_energy_and_motion": "O 86%"}, {"frequency_cm-1": 279, "symmetry": "A1g", "allowed_in": "Raman", "gruneisen_parameter": -0.15, "slope_cm-1_per_GPa": -0.2, "kinetic_energy_and_motion": "O 100%"}, {"frequency_cm-1": 344, "symmetry": "A2u", "allowed_in": "infrared", "gruneisen_parameter": 0.55, "slope_cm-1_per_GPa": 1.0, "kinetic_energy_and_motion": "O 55%, Cr 44%"}, {"frequency_cm-1": 370, "symmetry": "A2g", "allowed_in": "neither Raman nor infrared", "gruneisen_parameter": 0.8, "slope_cm-1_per_GPa": 1.6, "kinetic_energy_and_motion": "O 98%"}, {"frequency_cm-1": 375, "symmetry": "Eu", "allowed_in": "infrared", "gruneisen_parameter": 1.33, "slope_cm-1_per_GPa": 2.6, "kinetic_energy_and_motion": "Cr 90%"}, {"frequency_cm-1": 377, "symmetry": "A1u", "allowed_in": "neither Raman nor infrared", "gruneisen_parameter": 1.36, "slope_cm-1_per_GPa": 2.7, "kinetic_energy_and_motion": "Cr 100%"}, {"frequency_cm-1": 396, "symmetry": "Eu", "allowed_in": "infrared", "gruneisen_parameter": 1.02, "slope_cm-1_per_GPa": 2.1, "kinetic_energy_and_motion": "O 57%, Cr 43%"}, {"frequency_cm-1": 406, "symmetry": "A1u", "allowed_in": "neither Raman nor infrared", "gruneisen_parameter": 0.43, "slope_cm-1_per_GPa": 0.9, "kinetic_energy_and_motion": "O 100%"}, {"frequency_cm-1": 427, "symmetry": "Eg", "allowed_in": "Raman", "gruneisen_parameter": 0.74, "slope_cm-1_per_GPa": 1.6, "kinetic_energy_and_motion": "O 100%"}, {"frequency_cm-1": 552, "symmetry": "A2u", "allowed_in": "infrared", "gruneisen_parameter": 2.73, "slope_cm-1_per_GPa": 7.9, "kinetic_energy_and_motion": "O 86%; stretches Cr–O"}, {"frequency_cm-1": 574, "symmetry": "Eu", "allowed_in": "infrared", "gruneisen_parameter": 2.41, "slope_cm-1_per_GPa": 7.2, "kinetic_energy_and_motion": "O 91%; stretches Cr–O"}, {"frequency_cm-1": 595, "symmetry": "Eg", "allowed_in": "Raman", "gruneisen_parameter": 2.24, "slope_cm-1_per_GPa": 7.0, "kinetic_energy_and_motion": "O 100%; stretches Cr–O"}, {"frequency_cm-1": 744, "symmetry": "A2g", "allowed_in": "neither Raman nor infrared", "gruneisen_parameter": 1.6, "slope_cm-1_per_GPa": 6.2, "kinetic_energy_and_motion": "O 100%; stretches Cr–O"}], "bulk_modulus_GPa": 191, "percent_change_of_axes_for_1_percent_of_volume": {"a": 0.32, "c": 0.37}}, "measured": ["Measured on LaCrO3 (Pnma): bulk modulus 188 GPa (high-pressure neutron powder diffraction at room temperature)."], "structure": {"cell": {"a": 5.534, "c": 13.298}, "sites": [["La", "6a", 0, 0, 0.25], ["Cr", "6b", 0, 0, 0], ["O", "18e", 0.438, 0, 0.25]], "relaxed_in": "r²SCAN+U (U = 1 eV on Cr)", "starting_structure": "a calculated one from the Materials Project"}, "ground_state": {"method": "r²SCAN+U", "program": "dft", "energy_above_hull_meV_per_atom": 0, "magnetic_order": "antiferromagnetic"}, "notes_on_the_results": {"notes": ["Those differ slightly, which adds to the error of any difference between the runs, and can by itself fail a check.", "A separate calculation of its harmonic spectrum, by frozen waves, found no imaginary mode at its own wavevectors."]}, "run_times": {"this_property": ["r²SCAN+U relaxation in a fixed cell, 5 runs (10 atoms, 7×7×7 k-mesh, spin-polarised): from 11 s (1 step) to 16 s (3 steps) on 16 vCPUs (AMD EPYC), summing to 64 s.", "r²SCAN+U finite-difference Γ-point phonons with their ground state, 2 runs (10 atoms, 5×5×5 k-mesh, spin-polarised): 92 s to 2.3 min each on 16 vCPUs (Intel Xeon).", "r²SCAN+U finite-difference Γ-point phonons with their ground state (10 atoms, 5×5×5 k-mesh, spin-polarised): 2.4 min on 16 vCPUs (AMD EPYC).", "Together these used 1.9 vCPU-hours."]}}